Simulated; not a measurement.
{"formula": "Rb2Cu(CO3)2", "space_group": "C2/m", "property": "magnetic ground state among collinear orders", "method": {"name": "r²SCAN", "program": "dft", "known_error": "On insulators without a U in our tests, it told rightly whether a magnet has a net moment or is an antiferromagnet in 124 of 135, missed measured ordered moments by 0.4 μB on average, and gave an order to 9 of 22 that really have none. Its competing phases and elements may have used any of our builds. Put on one zero, their energies agreed within 0.13 meV per atom in nine of ten, but about one magnetic run in fifty ended in another state."}, "notes": ["The moments are spins alone, and a site's is that within a sphere whose radius is about 0.4 of its atom's shortest bond.", "A label such as O2 counts that element's sites, in the structure's order."], "caution": "Some of these results are doubtful; see the notes after them.", "structure": {"cell": {"a": 11.832, "b": 4.912, "c": 6.526, "beta": 117.19}, "sites": [["Rb", "4i", 0.1895, 0, 0.6906], ["Cu", "2a", 0, 0, 0], ["C", "4i", 0.495, 0, 0.2101], ["O", "4i", 0.3795, 0, 0.1599], ["O", "8j", 0.06, 0.2746, 0.2404]], "relaxed_in": "r²SCAN", "starting_structure": "a calculated one from the Alexandria database"}, "values": {"magnetic_order": "antiferromagnetic", "kind_of_order_is_decided_in_this_method": true, "net_moment_μB_per_formula_unit": 0.0, "site_moments_μB": {"Cu": [0.61, -0.61], "O2": [0.04, -0.04]}, "list_of_orders": [{"order": "the ground state's order (spins opposed in all of the Cu–Cu pairs at 4.92 Å, half at 6.40 Å and all at 6.53 Å)", "energy_meV_per_magnetic_atom": -85}, {"order": "spins opposed in all of the Cu–Cu pairs at 4.92 Å, half at 6.40 Å and none at 6.53 Å", "energy_meV_per_magnetic_atom": -85}, {"order": "spins opposed in none of the Cu–Cu pairs at 4.92 Å, all at 6.40 Å and all at 6.53 Å", "energy_meV_per_magnetic_atom": -0.1}, {"order": "spins opposed in none of the Cu–Cu pairs at 4.92 Å, none at 6.40 Å and all at 6.53 Å", "energy_meV_per_magnetic_atom": 0.0}, {"order": "parallel spins", "energy_meV_per_magnetic_atom": 0}]}, "ground_state": {"method": "r²SCAN", "program": "dft", "energy_above_hull_meV_per_atom": 9}, "notes_on_the_results": {"notes": ["By their coarse meshes of k-points, the list's energies can be several meV off.", "The crystal lies 9 meV per atom above another structure of this formula, one built by analogy with a form of K₂CuC₂O₆, in space group Fdd2.", "Spins are opposed in all of the Cu–Cu pairs at 4.91 Å and in half at 6.41 Å. The spins form alternating (1 1 −1) layers, 3.9 Å apart.", "This is the lowest state found from seven collinear starts. The list's distances and energies, per Cu, are from rougher runs with fewer k-points, on the structure relaxed from parallel spins. With the two compared states relaxed and with the full k-points, this state lies 86 meV per Cu below parallel spins. The list leaves out further states, from 0.0 up.", "Without a U, the gap in r²SCAN of a compound with moments on an open d shell can be several times too narrow."]}}